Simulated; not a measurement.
{"formula": "Ba7Bi4O", "space_group": "C2/m", "property": "band gap under pressure", "method": {"name": "r²SCAN+rVV10, from cells of slightly less and more volume with the shape and atoms relaxed, at 0 K", "program": "dft", "known_error": "In our tests of r²SCAN on nine mostly stiff crystals without moments, the gap's dE/d ln V was on average 1.0 eV from the measured one and its dE/dP 7 meV per GPa, though a soft crystal's error per GPa can be many times that."}, "notes": ["The slopes leave out spin–orbit coupling, which can change them.", "The remaining notes are on the crystal's structure and ground state.", "Without spin–orbit coupling, the gap in r²SCAN+rVV10 of a compound of Pb, Bi or Po can be far wider than the real one, as it is in PbTe and Bi₂Te₃.", "With spin–orbit coupling a gap in r²SCAN+rVV10 is usually too narrow, so it needn't be nearer the real one than the gap without."], "caution": "Some of these results are doubtful; see the notes after them.", "values": {"gap_slope_with_pressure_meV_per_GPa": null, "gap_slope_with_log_volume_eV": null, "least_direct_gap_slope_with_log_volume_eV": -0.85, "hydrostatic_bulk_modulus_GPa": 22.7}, "structure": {"cell": {"a": 18.306, "b": 5.809, "c": 12.492, "beta": 127.83}, "sites": [["Ba", "2a", 0, 0, 0], ["Ba", "4i", 0.1411, 0, 0.5367], ["Ba", "4i", 0.2907, 0, 0.1395], ["Ba", "4i", 0.4318, 0, 0.7636], ["Bi", "4i", 0.0806, 0, 0.7864], ["Bi", "4i", 0.2215, 0, 0.3361], ["O", "2b", 0, 0.5, 0]], "relaxed_in": "r²SCAN+rVV10", "starting_structure": "a calculated one from the Alexandria database"}, "ground_state": {"method": "r²SCAN+rVV10", "program": "dft", "energy_above_hull_meV_per_atom": 110, "band_gap_eV": 1.14, "band_gap_with_spin_orbit_eV": 0.92, "magnetic_order": "none"}, "notes_on_the_results": {"notes": ["With 2% less and more volume (steps of 0.02 in ln V), and the shape and atoms relaxed, the pressure changes by +0.48 and −0.43 GPa, which is a bulk modulus of 22.7 GPa. Each 1% of volume changes a by 0.42%, b by 0.19% and c by 0.56%, and the angles too.", "The r²SCAN+rVV10 gap changes by −23 meV when squeezed and by +2 meV when stretched. Those make no single slope, as the bottom of the conduction bands moves to another k-point when stretched. The squeezed side alone gives a dE/d ln V of 1.16 eV and the stretched side 0.11, and neither counts as a result.", "The least direct gap changes by +14 meV when squeezed and by −20 meV when stretched, so its dE/d ln V is −0.85 eV and its dE/dP is 37.3 meV per GPa.", "A slope of under 1 eV in the volume is within the method's error, so even its sign is unsure."]}, "run_times": {"this_property": ["r²SCAN+rVV10 relaxation in a fixed cell, 7 runs (12 atoms, 81 k-points): from 10 s (1 step) to 28 s (5 steps) on 16 vCPUs (AMD EPYC), summing to 2.5 min.", "r²SCAN+rVV10 single point with band energies, 3 runs (12 atoms, 24 k-points): from 10 s (bands at 38 k-points) to 15 s (bands at 52 k-points) on 16 vCPUs (AMD EPYC), summing to 37 s.", "Together these used 49 vCPU-minutes."]}}